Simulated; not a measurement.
{"property": "hyperfine couplings of a paramagnetic defect, as ESR and ENDOR would see them", "host": "silicon", "formula": "Si", "defect": "Al on a site of Si next to In on a site of Si", "symbol": "Al_Si–In_Si", "charge": -1, "spin_S": "1/2", "method": "Every coupling is calculated by DFT, and not measured, in the plane-wave PAW program VASP 6.6.1 (a patched build), with the tensors as in Szász, Hornos, Marsman and Gali (Phys. Rev. B 88, 075202). Each is under its method's name: the screened hybrid HSE06; DD-PBE0, an unscreened hybrid with a share of 1/ε∞ = 0.089 of exact exchange (with ε∞ from HSE06 in our DFT code); the meta-GGA r²SCAN; or the GGA PBEsol. With less exact exchange a trapped carrier tends to spread further. The cell has 216 sites, on r²SCAN's lattice from our DFT code, with the Γ point alone, a cutoff of 280 eV and the PAW files Al_GW, In and Si_GW. The starting structure and the spin came from an earlier search over sites, shapes and spins, in r²SCAN and HSE06 in our DFT code. HSE06 relaxed it at that spin, aiming at forces under 0.05 eV/Å. Each method was then made self-consistent at that one structure and spin, from HSE06's orbitals. To show the one k-point's error, which is probably smaller in the hybrids, PBEsol was also run on a 2×2×2 Monkhorst–Pack mesh. It leaves out the frozen core's polarisation at Al, In and Si. No quadrupole coupling is given for In, as the field gradient there depends too much on the PAW file or on spin–orbit coupling. The calculation is scalar-relativistic, with no spin–orbit coupling, and so has no g shift and no orbital term. It has no vibrations either. Nuclear spins, moments and abundances are from EasySpin's table, after Stone (IAEA INDC(NDS)-0658 and 0650).", "lab_check": "For nuclei other than transition-metal guests' own, the method passed its check against 73 measured couplings of 45 centres: HSE06's median error in a coupling's size was 7%, with 65 within 30%. DD-PBE0's was 7%, r²SCAN's 10% and PBEsol's 19%. HSE06's median error in 16 measured quadrupole couplings' sizes was 8%, and 58 of 71 centres had the point group of their source's model. Signs weren't checked, and many of the measured values were read from abstracts or from others' tables. Another 8 measured centres have no finished calculation.", "known_error": "In tests in HSE06 on a few centres, the largest coupling of the atom with the most spin changed by up to 7% in a cell twice as large (5 centres, in SiC, AlN, Si₃N₄ and HfO₂), by up to 3% with a higher cutoff and finer grids (9 centres), and by under 1% when relaxed further (10). In the first two of those tests, weaker couplings changed by up to 11% and 6%. All of those were at the Γ point. For five more centres in smaller cells of InGaZnO₄, In₂O₃ and ZnO, three of them at a mean-value point, the higher cutoff and finer grids changed none by over 4%. In narrower gaps the spin reaches further, and the errors are larger: for Se⁺ in Si, in PBEsol, 512 sites on a mesh changed the nearest Si's coupling by about 20%, and a weaker one by over a factor of two. Each PAW file was tested on a few small radicals or free ions, against all-electron X2C in PySCF in the same functional, with the coupling's operator by our own code. Each isotope below has VASP's error in a for the worst test with s-like spin, and for the worst with pure p or d spin, whose a comes from polarisation alone, where there was such a test. Those errors are percentages of the all-electron HSE06 value, and a positive one lies on the side away from zero. With p or d spin, much of r²SCAN's and PBEsol's difference from HSE06 in a is this error in the core's treatment, so b and the atoms' spins compare the functionals more fairly. The field gradients weren't tested in that way. Quadrupole couplings of B, Zn, Ga, Ge and In may be somewhat off. Searching 61 defects again, with three times the random moves, found a lower state at 7 of their 183 stable charges (4%).", "definitions": "Couplings are for H = S·A·I, with the state's whole spin S, and include the sign of the isotope's magnetic moment. The isotropic part a is the contact term. The axial part b is half of the dipolar principal value of largest size, so an axial tensor has a + 2b along its axis and a − b across it. At g = 2, 28.0 MHz splits a line by 1 mT. Vzz is the electric field gradient's principal value of largest size, and η is |Vxx − Vyy|/|Vzz|. In the methods other than HSE06, b and Vzz are from the principal values whose axes lie nearest to HSE06's. An atom's spin is the net spin, in electrons, of all the space that is nearer to it than to any other atom, so a vacancy's is shared among its neighbours. The parts by angular momentum are those within its PAW sphere, which misses much of a diffuse orbital and can take in some of a neighbour's. Places are in Å from the defect's middle. They and the axes are in the Cartesian frame of the primitive cell below. A small v is a vacancy.", "notes": ["The quadrupole coupling of Al may be somewhat too small, through its PAW file."], "structure_in_HSE06": {"in_words": "One Al lies on a 4-fold site of Si, with 3 Si at 2.39 to 2.40 Å and 1 In at 2.71 Å. One In lies on a 4-fold site of Si, with 3 Si at 2.52 Å and 1 Al at 2.71 Å. Those two atoms are 2.71 Å apart.", "atoms_as_element_x_y_z_spin": ["Al -0.78 0.78 0.78 0.28", "In 0.78 -0.78 -0.78 0.25", "Si -2.06 -0.80 2.06 0.03", "Si 0.80 2.05 2.06 0.03", "Si -2.06 2.05 -0.80 0.03", "Si 2.17 0.79 -2.17 0.03", "Si -0.79 -2.17 -2.17 0.03", "Si 2.17 -2.17 0.79 0.03"]}, "spin_on_all_atoms_by_element": {"HSE06": {"Al": 0.28, "In": 0.26, "Si": 0.47}, "DD-PBE0": {"Al": 0.26, "In": 0.23, "Si": 0.51}, "r²SCAN": {"Al": 0.27, "In": 0.24, "Si": 0.49}, "PBEsol": {"Al": 0.23, "In": 0.21, "Si": 0.56}, "PBEsol on the mesh": {"Al": 0.23, "In": 0.21, "Si": 0.56}}, "isotopes": {"¹¹⁵In": {"I": "9/2", "γ/2π_MHz/T": 9.386, "Q_barn": 0.77, "natural_abundance_percent": 95.71, "tests_on_radicals": {"with s-like spin": {"all_electron_a_in_HSE06_MHz": 3007, "VASP's_error_percent": {"HSE06": -1, "r²SCAN": 1, "PBEsol": 4}}, "with pure p spin": {"all_electron_a_in_HSE06_MHz": -489, "VASP's_error_percent": {"HSE06": 8, "r²SCAN": 53, "PBEsol": 2}}, "VASP's_error_in_b_in_HSE06_percent": 2}}, "²⁷Al": {"I": "5/2", "γ/2π_MHz/T": 11.103, "Q_barn": 0.1466, "natural_abundance_percent": 100.0, "tests_on_radicals": {"with s-like spin": {"all_electron_a_in_HSE06_MHz": 640, "VASP's_error_percent": {"HSE06": -1, "r²SCAN": -5, "PBEsol": 0}}, "with pure p spin": {"all_electron_a_in_HSE06_MHz": -118, "VASP's_error_percent": {"HSE06": 4, "r²SCAN": 11, "PBEsol": -4}}, "VASP's_error_in_b_in_HSE06_percent": 0}}, "²⁹Si": {"I": "1/2", "γ/2π_MHz/T": -8.465, "natural_abundance_percent": 4.6832, "tests_on_radicals": {"with s-like spin": {"all_electron_a_in_HSE06_MHz": -416, "VASP's_error_percent": {"HSE06": 1, "r²SCAN": -5, "PBEsol": 2}}, "with pure p spin": {"all_electron_a_in_HSE06_MHz": -145, "VASP's_error_percent": {"HSE06": 3, "r²SCAN": -15, "PBEsol": 8}}, "VASP's_error_in_b_in_HSE06_percent": -1}}}, "about_the_shells": "No symmetry was imposed on the runs. The approximate point group has those of the crystal's operations that keep the nearby atoms within 0.07 Å (0.2 Å in a flexible network, if its bonds match), and the main spins and their couplings within 15%, in HSE06 or on a mesh if one was run. Spins and tensors are averaged over it, since the supercell and its k-point often have less symmetry than the defect. Where they split like nuclei by more than that, the group found is too low. A shell is the nuclei of one element that lie about as far from the defect's middle and whose principal values match within about 5% of the largest, by symmetry or by chance. Its values are their mean, and its place, neighbours and axis are those of one of them. Only the defect's own atoms, those with the most spin and the most strongly coupled are given, and none that lies nearly as close to the defect's image in the next cell. The values are for one frozen structure, whose spin can be gathered on fewer atoms than ESR finds. A real centre that hops or tunnels between like distortions shows their average, and one on another of the host's sites may differ.", "approximate_point_group": "C3v", "shells": [{"nucleus": "¹¹⁵In", "count": 1, "role": "the defect's own", "place_Å": "0.78 -0.78 -0.78", "from_the_nearest_atom_with_the_most_spin_Å": 2.71, "neighbours": "3 Si at 2.52 Å and 1 Al at 2.71 Å", "spin_on_each_atom": {"HSE06": 0.255, "DD-PBE0": 0.232, "r²SCAN": 0.239, "PBEsol": 0.208, "PBEsol on the mesh": 0.209}, "spin_in_its_sphere_in_HSE06": {"s": 0.013, "p": 0.265, "d": 0.016}, "axial_b_MHz": {"HSE06": 144, "DD-PBE0": 133, "r²SCAN": 141, "PBEsol": 119, "PBEsol on the mesh": 119}, "principal_values_in_HSE06_MHz": [347, -84.5, -84.5], "axis_of_b_in_HSE06": "0.58 -0.58 -0.58"}, {"nucleus": "²⁷Al", "count": 1, "role": "the defect's own and the one with the most spin in HSE06", "place_Å": "-0.78 0.78 0.78", "neighbours": "3 Si at 2.39 to 2.40 Å and 1 In at 2.71 Å", "spin_on_each_atom": {"HSE06": 0.28, "DD-PBE0": 0.261, "r²SCAN": 0.269, "PBEsol": 0.229, "PBEsol on the mesh": 0.23}, "spin_in_its_sphere_in_HSE06": {"s": 0.006, "p": 0.083, "d": 0.005}, "isotropic_a_MHz": {"HSE06": 40.5, "DD-PBE0": 37.4, "r²SCAN": 60.9, "PBEsol": 41.8, "PBEsol on the mesh": 41.3}, "axial_b_MHz": {"HSE06": 31.8, "DD-PBE0": 29.8, "r²SCAN": 31.0, "PBEsol": 26.0, "PBEsol on the mesh": 26.0}, "principal_values_in_HSE06_MHz": [104, 8.71, 8.7], "axis_of_b_in_HSE06": "0.58 -0.58 -0.58", "quadrupole_coupling_eQVzz/h_MHz": {"HSE06": 13.3, "DD-PBE0": 12.5, "r²SCAN": 12.4, "PBEsol": 11.6, "PBEsol on the mesh": 12.4}, "η_in_HSE06": 0.0}, {"nucleus": "²⁹Si", "count": 3, "place_Å": "-3.38 3.38 0.62", "from_the_nearest_atom_with_the_most_spin_Å": 3.68, "neighbours": "4 Si at 2.35 to 2.36 Å", "spin_on_each_atom": {"HSE06": 0.027, "DD-PBE0": 0.028, "r²SCAN": 0.028, "PBEsol": 0.028, "PBEsol on the mesh": 0.029}, "spin_in_its_sphere_in_HSE06": {"s": 0.002, "p": 0.01, "d": 0.001}, "isotropic_a_MHz": {"HSE06": -20.2, "DD-PBE0": -19.1, "r²SCAN": -23.0, "PBEsol": -18.4, "PBEsol on the mesh": -22.4}, "axial_b_MHz": {"HSE06": -3.46, "DD-PBE0": -3.54, "r²SCAN": -3.61, "PBEsol": -3.53, "PBEsol on the mesh": -3.34}, "principal_values_in_HSE06_MHz": [-27.1, -17.0, -16.4], "axis_of_b_in_HSE06": "-0.58 0.58 0.58"}, {"nucleus": "²⁹Si", "count": 3, "place_Å": "3.46 -0.68 -3.46", "from_the_nearest_atom_with_the_most_spin_Å": 6.17, "neighbours": "4 Si at 2.34 to 2.36 Å", "spin_on_each_atom": {"HSE06": 0.025, "DD-PBE0": 0.026, "r²SCAN": 0.026, "PBEsol": 0.027, "PBEsol on the mesh": 0.028}, "spin_in_its_sphere_in_HSE06": {"s": 0.002, "p": 0.008, "d": 0.002}, "isotropic_a_MHz": {"PBEsol": -13.0, "PBEsol on the mesh": -18.2}, "axial_b_MHz": {"HSE06": -3.06, "DD-PBE0": -3.14, "r²SCAN": -3.15, "PBEsol": -3.1, "PBEsol on the mesh": -3.0}, "principal_values_in_HSE06_MHz": [-22.0, -13.1, -12.4], "axis_of_b_in_HSE06": "-0.57 0.59 0.57"}, {"nucleus": "²⁹Si", "count": 3, "place_Å": "4.82 -4.82 0.65", "from_the_nearest_atom_with_the_most_spin_Å": 7.92, "neighbours": "4 Si at 2.35 to 2.36 Å", "spin_on_each_atom": {"HSE06": 0.013, "DD-PBE0": 0.013, "r²SCAN": 0.014, "PBEsol": 0.014, "PBEsol on the mesh": 0.015}, "spin_in_its_sphere_in_HSE06": {"s": 0.001, "p": 0.005, "d": 0.001}, "isotropic_a_MHz": {"HSE06": -10.2, "DD-PBE0": -10.1, "r²SCAN": -11.8, "PBEsol": -11.5, "PBEsol on the mesh": -13.0}, "axial_b_MHz": {"HSE06": -1.65, "DD-PBE0": -1.69, "r²SCAN": -1.7, "PBEsol": -1.66, "PBEsol on the mesh": -1.53}, "principal_values_in_HSE06_MHz": [-13.5, -8.76, -8.43], "axis_of_b_in_HSE06": "0.63 -0.63 0.47"}, {"nucleus": "²⁹Si", "count": 3, "place_Å": "2.17 -2.17 0.79", "from_the_nearest_atom_with_the_most_spin_Å": 4.17, "neighbours": "3 Si at 2.33 to 2.34 Å and 1 In at 2.52 Å", "spin_on_each_atom": {"HSE06": 0.032, "DD-PBE0": 0.033, "r²SCAN": 0.032, "PBEsol": 0.033, "PBEsol on the mesh": 0.032}, "spin_in_its_sphere_in_HSE06": {"s": 0.001, "p": 0.009, "d": 0.002}, "isotropic_a_MHz": {"HSE06": -5.78, "DD-PBE0": -4.83, "r²SCAN": -8.8, "PBEsol": -3.84, "PBEsol on the mesh": -5.72}, "axial_b_MHz": {"HSE06": -3.37, "DD-PBE0": -3.49, "r²SCAN": -3.47, "PBEsol": -3.52, "PBEsol on the mesh": -3.2}, "principal_values_in_HSE06_MHz": [-12.5, -2.75, -2.07], "axis_of_b_in_HSE06": "0.68 -0.68 0.27"}, {"nucleus": "²⁹Si", "count": 3, "place_Å": "-4.75 4.75 -0.72", "from_the_nearest_atom_with_the_most_spin_Å": 5.81, "neighbours": "4 Si at 2.35 to 2.36 Å", "spin_on_each_atom": {"HSE06": 0.012, "DD-PBE0": 0.013, "r²SCAN": 0.013, "PBEsol": 0.013, "PBEsol on the mesh": 0.014}, "spin_in_its_sphere_in_HSE06": {"s": 0.001, "p": 0.005}, "isotropic_a_MHz": {"HSE06": -9.03, "DD-PBE0": -8.83, "r²SCAN": -10.5, "PBEsol": -8.8, "PBEsol on the mesh": -11.7}, "axial_b_MHz": {"HSE06": -1.57, "DD-PBE0": -1.63, "r²SCAN": -1.64, "PBEsol": -1.66, "PBEsol on the mesh": -1.44}, "principal_values_in_HSE06_MHz": [-12.2, -7.6, -7.32], "axis_of_b_in_HSE06": "0.63 -0.63 0.45"}, {"nucleus": "²⁹Si", "count": 3, "place_Å": "-2.06 -0.80 2.06", "from_the_nearest_atom_with_the_most_spin_Å": 2.39, "neighbours": "3 Si at 2.34 to 2.35 Å and 1 Al at 2.39 Å", "spin_on_each_atom": {"HSE06": 0.025, "DD-PBE0": 0.026, "r²SCAN": 0.024, "PBEsol": 0.027, "PBEsol on the mesh": 0.026}, "spin_in_its_sphere_in_HSE06": {"s": 0.001, "p": 0.006, "d": 0.003}, "isotropic_a_MHz": {"HSE06": -7.4, "DD-PBE0": -5.93, "r²SCAN": -11.3, "PBEsol": -4.67, "PBEsol on the mesh": -6.57}, "axial_b_MHz": {"HSE06": -2.29, "DD-PBE0": -2.38, "r²SCAN": -2.29, "PBEsol": -2.51, "PBEsol on the mesh": -2.25}, "principal_values_in_HSE06_MHz": [-12.0, -5.43, -4.79], "axis_of_b_in_HSE06": "0.67 0.31 -0.67"}], "agreement_between_methods": {"about": "Each is against HSE06. The overlap is 1 − Σ|s − s′|/Σ(|s| + |s′|) over all atoms, and is 1 where their spins are the same. The counts and the mean are over the shells above that have a principal value of 5 MHz or more in HSE06, and the mean is of the changes' sizes, in the principal value whose axis lies nearest to that of HSE06's largest.", "DD-PBE0": {"overlap_of_the_atoms'_spins": 0.96, "shells_with_the_same_sign_of_a": "8 of 8", "same_strongest_shell": true, "mean_change_in_the_largest_principal_value_percent": 6}, "r²SCAN": {"overlap_of_the_atoms'_spins": 0.97, "shells_with_the_same_sign_of_a": "7 of 8", "same_strongest_shell": true, "mean_change_in_the_largest_principal_value_percent": 18}, "PBEsol": {"overlap_of_the_atoms'_spins": 0.9, "shells_with_the_same_sign_of_a": "8 of 8", "same_strongest_shell": true, "mean_change_in_the_largest_principal_value_percent": 10}}, "host_crystal": {"space_group": "Fd-3m", "primitive_cell_Å": ["0.0000 2.7221 -2.7221", "-2.7221 -2.7221 0.0000", "0.0000 2.7221 2.7221"], "supercell_matrix": [[-3, -6, -3], [-3, 0, 3], [-3, 0, -3]], "nearest_image_Å": 16.3}, "run_times": ["a rough start in PBEsol or PBEsol+U, an HSE06 relaxation, and the couplings in HSE06 and then in the three other methods, and in PBEsol on a mesh, in VASP (216 atoms): 3,796 s on 32 vCPUs (AMD EPYC)."]}